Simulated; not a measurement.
{"formula": "Ni2SnSe3", "space_group": "R-3m", "property": "electric field gradients and quadrupole couplings", "method": {"name": "r²SCAN+rVV10", "program": "our DFT code", "known_error": "In our tests on 74 crystals, 83 quadrupole couplings of various elements lay typically 10% from the measured ones, and within 25% four times in five, though small ones can be far off."}, "notes": ["The gradients are for atoms at rest. Vzz is the tensor's principal value of largest size. A coupling is the size of eQVzz/h, for the isotope's tabulated quadrupole moment Q (Stone, IAEA, INDC(NDS)-0833, 2021). A site's number counts its element's sites in the structure's order.", "Spin–orbit coupling is left out, which can move the gradients at and beside Sn. In our tests it moved some heavy elements' by next to nothing, and Bi's in Bi₂Se₃ by over half."], "caution": "Some of these results are doubtful; see the notes after them.", "structure": {"cell": {"a": 6.91, "c": 16.753}, "sites": [["Ni", "3a", 0, 0, 0], ["Ni", "9e", 0.5, 0, 0], ["Sn", "6c", 0, 0, 0.2244], ["Se", "18h", 0.1659, 0.8341, 0.5914]], "relaxed_in": "r²SCAN+rVV10", "starting_structure": "a calculated one from the Alexandria database"}, "values": {"sites": {"Ni1": {"Vzz_1e21_V_per_m2": 0.29, "asymmetry": 0.0, "Vzz_axis": "along c", "isotope": "61Ni", "quadrupole_coupling_size_MHz": 1.15, "highest_NQR_line_MHz": 0.577}, "Ni2": {"Vzz_1e21_V_per_m2": -1.2, "asymmetry": 0.71, "Vzz_axis": "at 79° to its shortest bond (to Se)", "isotope": "61Ni", "quadrupole_coupling_size_MHz": 4.72, "highest_NQR_line_MHz": 2.55}, "Sn": {"Vzz_1e21_V_per_m2": -8.7, "asymmetry": 0.0}, "Se": {"Vzz_1e21_V_per_m2": 4.32, "asymmetry": 0.57}}}, "ground_state": {"method": "r²SCAN+rVV10", "program": "our DFT code", "energy_above_hull_meV_per_atom": 94, "magnetic_order": "none"}, "notes_on_the_results": {"notes": ["At Ni1, a coarser mesh of k-points changes the gradient by 6%.", "By Löwdin's projections, Ni1's d orbitals hold 8.67 electrons, and dxy + dx²−y² − (dxz + dyz)/2 − dz² is −0.02, with z along the axis of Vzz; Ni2's d orbitals hold 8.82 electrons, and dxy + dx²−y² − (dxz + dyz)/2 − dz² is −0.28, with z along the axis of Vzz. These counts move charge from anions to cations, so they compare only between sites with like neighbours, and to about 0.03 electron. A positive imbalance makes Vzz more positive, but uneven p orbitals, which aren't counted, often outweigh it.", "The gradient at Ni1 and Ni2 is less sure than the known error says. In our repeats of gradients over 0.3 × 10²¹ V/m² that passed our other checks, our DFT code's and VASP's sizes differed by over a quarter at 17 of 48 sites of Ni and 12 of 44 of Ir, against 4% of all others.", "At Sn and Se, a coarser mesh of k-points may change the gradient by up to a quarter, or by 0.04 × 10²¹ V/m² where it is small.", "The remaining notes are on the crystal's structure and ground state.", "Another structure of this formula, one from Alexandria in space group P-3m1, lies 61 meV per atom below the crystal."]}, "run_times": {"this_property": ["Our DFT code, r²SCAN+rVV10 single point with electric field gradients, 2 runs (12 atoms): 8 s (7×7×7 k-mesh) and 10 s (1,024 k-points) on 16 vCPUs (AMD EPYC).", "Our DFT code, r²SCAN+rVV10 single point (12 atoms, 7×7×7 k-mesh): 8 s on 16 vCPUs (AMD EPYC).", "Together these used 6.9 vCPU-minutes."]}}